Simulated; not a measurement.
{"material": "amorphous SiO₂/largely crystalline HfO₂ with an oxide layer of 50% Gd and 50% Ge", "family": "dipole layers between amorphous silica and largely crystalline hafnia", "design": {"dopant": "Ge", "codopant": "Gd", "share": 50}, "added_cations_1e14_per_cm2": {"Gd": 3.63, "Ge": 3.63}, "method": "Learned potentials made this structure. NEP89 quenched the two films, and PET-MAD relaxed them, and then, with every mass set to 25 u, melted the middle of the stack at 5000 K, held it at 3200 K for 4.5 ps, cooled it to 1400 K in 9 ps and then to 100 K, and relaxed it. r²SCAN in VASP at 420 eV (PAW, Γ point, dipole correction) then relaxed it for up to 12 steps, towards 0.12 eV/Å. Atoms tagged 0 stayed where the potentials put them, and those tagged 2 moved as one body. A threshold shift is the vacuum step of a blank, which is the same stack with a layer of HfO₂, less this stack's. The learned potential is poor for open 4f shells, so it melted Y in place of Gd, and only the DFT relaxation tells the two apart. There Gd is trivalent, with its 4f electrons held in the core, so their levels are left out of the gap. Our DFT code has no PAW file of Eu, Gd or Yb with 4f in the core, so VASP calculated these cells. The undoped ones are our DFT code's.", "check_against_measurements": "This method missed its check: for six elements, differences between mean shifts were 0.32 V off, where 0.25 was allowed and predicting no change gives 0.44. That supports a large change's direction, and not its size. The other quantities are unchecked. Measured with Gd alone, in other stacks: about −0.35 V from a cap of unknown dose, though +0.11 V without the gate's silicon overlayer (Caraveo-Frescas et al., Applied Physics Letters, 2012). No measured shift was compared for Ge.", "limits": "There is no silicon channel, gate metal or fixed charge, and the layer was put at the interface by hand. The potentials have no explicit long-range electrostatics. PET-MAD's energies favour large dipoles more than r²SCAN's do, so it probably exaggerates differences between layers. The slab's free faces can set its gap. The melt's height is fixed by an assumed volume for each oxide, which the added thickness mostly repeats.", "note": "This is one small glass. Its step scatters from glass to glass by 0.6 to 1.2 V, depending on the layer, so only the mean of many is a prediction. A state's shares are of its weight inside VASP's PAW spheres, and another division would give other shares.", "zero_of_the_shifts": "The blank only adds HfO₂ to HfO₂, which should shift nothing, yet its vacuum step lies 0.26 ± 0.05 V from that of the stack with no layer, for an unknown cause. So the zero of these shifts is unsure by about that much, and those from the blank were mostly more negative than the measured ones.", "threshold_shift_of_all_cells_V": {"mean": -0.28, "standard_error": 0.069, "cells": 125, "mean_from_the_stack_with_no_layer": -0.024}, "r2SCAN": {"vacuum_step_hafnia_less_silica_eV": -0.096, "slab_gap_eV": 3.86, "highest_filled_state_shares": {"O": 0.91, "Si": 0.0, "Hf": 0.06, "Gd": 0.03, "Ge": 0.0}, "lowest_empty_state_shares": {"O": 0.53, "Si": 0.21, "Hf": 0.03, "Gd": 0.08, "Ge": 0.16}, "threshold_shift_V": -0.931, "largest_force_left_eV_per_angstrom": 0.253, "dopants": {"Gd": {"effective_coordination_number": 5.06, "oxygen_bond_angstrom": 2.26, "share_of_its_oxygens_on_Si": 0.25, "share_of_its_oxygens_on_Hf": 0.7}, "Ge": {"effective_coordination_number": 4.06, "oxygen_bond_angstrom": 1.77, "share_of_its_oxygens_on_Si": 0.35, "share_of_its_oxygens_on_Hf": 0.53}}, "Si_O_Si_bridges": 41, "oxygens_on_one_Si": 13, "O_O_bonds": 0}, "structure_from_the_learned_potentials": {"cell_angstrom": [10.5, 10.5, 29.0], "elements": "O Si O Si O O O O O O Si O Si O O O O Si O Si O O O Si O O Si O O O O Si Si Si O O Si O Si O O O O O O O Si Si Si O Si O Si Si O Si O O O O Si O Si Si O O O O O O Si O O Hf O O O O O O O Hf O O Hf O O Hf Hf Hf Hf O O O O O Hf O O O O O Hf O Hf Hf Hf O Hf O Hf Hf O O O Hf O Hf Hf O O O O Hf O O O O O O Hf O O Hf O O Hf O O Hf Hf O O O Gd Ge Ge O Ge O O O O Gd Gd O O O O Ge O O Gd O O O", "tags": "1000110001011011010110111001100111110001110011100010011110000100000001001121121222111222111222112121122121211221121121122122122221122211211222111111111111111111111111", "positions_angstrom": [[1.173, 3.223, 10.112], [8.499, 0.38, 6.338], [6.005, 5.307, 7.93], [9.253, 5.872, 6.873], [0.799, 4.849, 12.232], [6.866, 3.463, 10.188], [2.183, 1.842, 8.119], [8.112, 10.235, 7.781], [0.698, 2.908, 6.198], [6.394, 9.152, 9.504], [9.8, 2.844, 7.045], [8.232, 5.568, 10.192], [0.986, 1.903, 9.196], [5.594, 0.103, 7.312], [3.144, 3.268, 12.006], [7.844, 1.585, 11.881], [1.512, 9.627, 7.787], [7.182, 8.546, 10.795], [10.091, 1.973, 8.382], [9.204, 6.759, 9.727], [4.451, 4.064, 9.73], [7.318, 10.379, 5.326], [6.824, 1.168, 9.404], [3.714, 4.46, 11.141], [7.248, 9.483, 12.112], [7.854, 5.862, 6.041], [1.434, 7.113, 6.024], [9.994, 10.19, 12.246], [2.768, 8.508, 9.818], [1.994, 0.681, 5.758], [9.397, 4.352, 7.412], [1.289, 6.087, 11.282], [0.804, 0.471, 11.762], [0.472, 3.386, 11.578], [0.611, 0.269, 15.821], [4.04, 8.265, 12.308], [5.011, 2.874, 6.123], [5.503, 6.865, 5.823], [4.252, 7.87, 5.831], [8.695, 8.135, 10.388], [4.58, 5.339, 20.149], [0.874, 0.619, 10.155], [9.069, 6.907, 8.136], [4.816, 9.271, 5.115], [0.206, 6.391, 10.133], [2.68, 5.614, 10.625], [7.246, 8.791, 17.294], [2.5, 8.381, 8.179], [2.096, 2.129, 6.514], [8.59, 2.023, 6.316], [2.652, 8.6, 11.466], [5.71, 4.23, 5.542], [5.738, 3.947, 8.806], [8.044, 4.342, 11.202], [7.472, 4.618, 12.638], [6.634, 1.806, 10.844], [9.396, 3.472, 11.22], [1.685, 7.072, 7.643], [0.053, 6.23, 5.905], [9.991, 10.393, 6.032], [1.025, 9.971, 6.257], [4.735, 5.247, 12.152], [6.66, 10.376, 8.493], [6.28, 5.552, 6.329], [3.852, 8.416, 7.297], [5.303, 1.534, 5.241], [3.381, 3.003, 6.089], [5.571, 2.79, 7.668], [1.128, 8.597, 5.429], [0.79, 1.989, 12.414], [5.718, 0.02, 5.688], [2.946, 6.941, 5.338], [6.474, 5.341, 18.285], [9.296, 0.809, 16.38], [6.364, 9.243, 22.065], [2.644, 5.883, 17.869], [10.036, 10.29, 18.108], [6.362, 3.996, 22.067], [7.565, 10.378, 16.981], [8.114, 3.67, 23.878], [8.114, 8.921, 23.878], [4.612, 5.11, 22.36], [2.259, 8.455, 18.953], [8.27, 7.926, 16.406], [10.02, 1.081, 19.676], [9.863, 9.244, 22.062], [1.12, 1.228, 23.825], [8.113, 10.359, 22.352], [6.372, 6.688, 19.695], [4.189, 9.469, 18.264], [6.252, 1.099, 19.745], [9.866, 1.27, 21.871], [4.614, 1.228, 23.824], [2.86, 3.997, 22.067], [4.649, 7.761, 19.382], [7.916, 2.361, 16.001], [4.614, 10.358, 22.353], [5.779, 3.364, 16.845], [1.111, 3.668, 23.885], [0.716, 5.229, 16.208], [3.226, 6.652, 15.084], [6.363, 6.52, 21.875], [2.862, 7.774, 23.457], [9.628, 2.335, 17.854], [2.862, 2.521, 23.452], [7.94, 3.741, 17.532], [9.863, 2.524, 23.453], [4.688, 2.448, 20.14], [9.571, 6.5, 16.865], [1.109, 8.921, 23.879], [1.113, 5.108, 22.36], [1.283, 9.579, 17.29], [8.342, 0.335, 14.477], [2.866, 1.274, 21.865], [6.976, 2.852, 19.104], [2.785, 1.592, 19.761], [4.609, 3.668, 23.881], [6.047, 1.452, 15.98], [2.884, 6.783, 19.67], [9.866, 3.993, 22.066], [8.106, 1.231, 23.822], [2.639, 0.417, 18.163], [1.119, 6.48, 23.829], [1.112, 10.36, 22.352], [1.136, 0.113, 20.316], [2.868, 6.524, 21.873], [2.862, 9.248, 22.07], [9.863, 6.52, 21.875], [8.115, 6.48, 23.831], [5.666, 8.626, 16.867], [5.001, 3.825, 18.715], [6.361, 1.27, 21.866], [4.614, 8.918, 23.878], [6.364, 7.772, 23.457], [7.229, 8.293, 18.849], [8.116, 0.374, 20.207], [9.863, 7.776, 23.454], [5.359, 0.735, 17.861], [4.551, 10.406, 20.188], [6.361, 2.523, 23.45], [8.115, 5.11, 22.358], [4.613, 6.477, 23.835], [0.981, 2.564, 19.786], [1.009, 5.492, 20.14], [6.544, 4.695, 14.57], [9.811, 6.114, 19.873], [8.383, 0.161, 12.795], [9.524, 4.942, 18.33], [2.025, 6.452, 16.256], [5.827, 6.884, 14.017], [6.338, 7.217, 11.13], [3.14, 9.024, 16.562], [5.526, 2.762, 14.366], [4.506, 8.518, 15.005], [1.099, 3.973, 18.135], [8.163, 5.664, 20.339], [8.197, 5.142, 16.026], [0.76, 7.737, 16.396], [2.192, 10.091, 12.07], [5.227, 6.886, 12.398], [4.882, 0.239, 14.784], [1.561, 7.517, 12.003], [4.113, 1.709, 13.2], [5.231, 1.502, 11.457], [3.112, 3.193, 18.347], [9.94, 7.377, 18.715]]}, "structure_after_r2SCAN": {"cell_angstrom": [10.5, 10.5, 29.0], "elements": "O Si O Si O O O O O O Si O Si O O O O Si O Si O O O Si O O Si O O O O Si Si Si O O Si O Si O O O O O O O Si Si Si O Si O Si Si O Si O O O O Si O Si Si O O O O O O Si O O Hf O O O O O O O Hf O O Hf O O Hf Hf Hf Hf O O O O O Hf O O O O O Hf O Hf Hf Hf O Hf O Hf Hf O O O Hf O Hf Hf O O O O Hf O O O O O O Hf O O Hf O O Hf O O Hf Hf O O O Gd Ge Ge O Ge O O O O Gd Gd O O O O Ge O O Gd O O O", "tags": "1000110001011011010110111001100111110001110011100010011110000100000001001121121222111222111222112121122121211221121121122122122221122211211222111111111111111111111111", "positions_angstrom": [[1.109, 3.269, 10.06], [8.499, 0.38, 6.338], [6.005, 5.307, 7.93], [9.253, 5.872, 6.873], [0.739, 4.91, 12.203], [6.812, 3.454, 10.126], [2.183, 1.842, 8.119], [8.112, 10.235, 7.781], [0.698, 2.908, 6.198], [6.367, 9.097, 9.416], [9.8, 2.844, 7.045], [8.2, 5.52, 10.167], [0.979, 1.919, 9.191], [5.594, 0.103, 7.312], [2.929, 3.402, 11.857], [7.62, 1.684, 11.908], [1.512, 9.627, 7.787], [7.093, 8.523, 10.752], [10.091, 1.973, 8.382], [9.145, 6.737, 9.727], [4.423, 4.152, 9.688], [7.318, 10.379, 5.326], [6.815, 1.129, 9.438], [3.639, 4.562, 11.063], [7.097, 9.542, 12.001], [7.854, 5.862, 6.041], [1.434, 7.113, 6.024], [9.806, 10.302, 12.204], [2.707, 8.548, 9.804], [1.994, 0.681, 5.758], [9.397, 4.352, 7.412], [1.223, 6.138, 11.256], [0.663, 0.506, 11.758], [0.486, 3.427, 11.562], [0.09, 0.645, 15.637], [3.919, 8.354, 12.224], [5.011, 2.874, 6.123], [5.503, 6.865, 5.823], [4.252, 7.87, 5.831], [8.617, 8.092, 10.416], [3.961, 5.673, 19.864], [0.827, 0.646, 10.158], [9.069, 6.907, 8.136], [4.816, 9.271, 5.115], [0.155, 6.392, 10.092], [2.631, 5.748, 10.572], [6.717, 9.133, 17.156], [2.5, 8.381, 8.179], [2.096, 2.129, 6.514], [8.59, 2.023, 6.316], [2.519, 8.65, 11.433], [5.71, 4.23, 5.542], [5.738, 3.947, 8.806], [8.011, 4.296, 11.19], [7.337, 4.584, 12.568], [6.467, 1.84, 10.81], [9.38, 3.447, 11.25], [1.685, 7.072, 7.643], [0.053, 6.23, 5.905], [9.991, 10.393, 6.032], [1.025, 9.971, 6.257], [4.626, 5.306, 12.142], [6.66, 10.376, 8.493], [6.28, 5.552, 6.329], [3.852, 8.416, 7.297], [5.303, 1.534, 5.241], [3.381, 3.003, 6.089], [5.571, 2.79, 7.668], [1.128, 8.597, 5.429], [0.788, 2.016, 12.402], [5.718, 0.02, 5.688], [2.946, 6.941, 5.338], [5.871, 5.673, 18.028], [8.771, 1.134, 16.206], [5.738, 9.608, 21.78], [2.065, 6.236, 17.605], [9.475, 10.609, 17.868], [5.736, 4.361, 21.781], [6.999, 10.73, 16.817], [7.488, 4.035, 23.592], [7.488, 9.287, 23.593], [3.986, 5.476, 22.075], [1.688, 8.786, 18.701], [7.704, 8.28, 16.218], [9.428, 1.417, 19.434], [9.237, 9.609, 21.777], [0.494, 1.593, 23.54], [7.486, 10.724, 22.067], [5.759, 7.013, 19.444], [3.589, 9.784, 18.054], [5.645, 1.46, 19.505], [9.24, 1.635, 21.586], [3.988, 1.593, 23.539], [2.234, 4.362, 21.782], [4.054, 8.105, 19.175], [7.369, 2.668, 15.734], [3.988, 10.723, 22.068], [5.256, 3.667, 16.583], [0.485, 4.033, 23.6], [0.115, 5.575, 15.93], [2.657, 6.901, 14.798], [5.737, 6.886, 21.59], [2.236, 8.139, 23.172], [9.01, 2.674, 17.666], [2.236, 2.886, 23.167], [7.38, 4.066, 17.329], [9.237, 2.889, 23.168], [4.081, 2.804, 19.862], [8.999, 6.837, 16.61], [0.482, 9.286, 23.594], [0.487, 5.474, 22.074], [0.732, 9.895, 17.061], [7.983, 0.409, 14.405], [2.239, 1.639, 21.58], [6.362, 3.192, 18.857], [2.2, 1.928, 19.487], [3.983, 4.033, 23.596], [5.532, 1.679, 15.82], [2.296, 7.112, 19.418], [9.24, 4.358, 21.781], [7.48, 1.596, 23.537], [2.062, 0.734, 17.902], [0.493, 6.846, 23.544], [0.486, 10.725, 22.066], [0.53, 0.445, 20.04], [2.242, 6.889, 21.587], [2.235, 9.614, 21.785], [9.236, 6.885, 21.59], [7.489, 6.845, 23.545], [5.129, 8.932, 16.784], [4.41, 4.161, 18.433], [5.735, 1.636, 21.581], [3.988, 9.283, 23.593], [5.738, 8.137, 23.172], [6.718, 8.602, 18.699], [7.504, 0.737, 19.937], [9.237, 8.141, 23.169], [4.761, 1.055, 17.638], [3.932, 10.772, 19.928], [5.735, 2.888, 23.165], [7.489, 5.475, 22.072], [3.987, 6.842, 23.549], [0.406, 2.88, 19.524], [0.416, 5.847, 19.878], [6.136, 4.721, 14.394], [9.206, 6.481, 19.615], [8.173, 0.226, 12.75], [8.921, 5.298, 18.101], [1.443, 6.781, 15.977], [5.562, 6.988, 14.012], [6.225, 7.219, 11.107], [2.593, 9.301, 16.323], [4.997, 2.843, 14.17], [4.099, 8.65, 14.879], [0.524, 4.316, 17.88], [7.545, 6.018, 20.068], [7.684, 5.43, 15.845], [0.193, 8.086, 16.11], [2.038, 10.113, 12.08], [5.082, 6.976, 12.369], [4.524, 0.347, 14.635], [1.42, 7.584, 11.963], [3.701, 1.664, 12.996], [5.001, 1.598, 11.287], [2.547, 3.501, 18.048], [9.393, 7.721, 18.429]]}, "run_times": ["melt and quench of 2 cells with the learned potential PET-MAD, 64 runs (166 atoms): 2,104 to 4,694 s each on 4 vCPUs (AMD EPYC, Intel Xeon).", "r²SCAN relaxation in VASP, 128 runs (166 atoms): 551 to 18,823 s each on 16 vCPUs (AMD EPYC, Intel Xeon).", "HSE06 single point in VASP, 4 runs (166 atoms): 1,430 to 2,333 s each on 16 vCPUs (AMD EPYC, Intel Xeon)."]}